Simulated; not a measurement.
{"material": "amorphous SiO₂/largely crystalline HfO₂ with an oxide layer of 50% Al and 50% Dy", "family": "dipole layers between amorphous silica and largely crystalline hafnia", "design": {"dopant": "Al", "codopant": "Dy", "share": 50}, "added_cations_1e14_per_cm2": {"Al": 3.63, "Dy": 3.63}, "method": "Learned potentials made this structure. NEP89 quenched the two films, and PET-MAD relaxed them, and then, with every mass set to 25 u, melted the middle of the stack at 5000 K, held it at 3200 K for 4.5 ps, cooled it to 1400 K in 9 ps and then to 100 K, and relaxed it. r²SCAN in our DFT code at 500 eV (PAW, Γ point, dipole correction) then relaxed it for up to 12 steps, towards 0.12 eV/Å. Atoms tagged 0 stayed where the potentials put them, and those tagged 2 moved as one body. The undoped stacks' and crystalline oxides' values were calculated beforehand in our DFT code, with the same PAW files. A threshold shift is the vacuum step of a blank, which is the same stack with a layer of HfO₂, less this stack's. The learned potential is poor for open 4f shells, so it melted Y in place of Dy, and only the DFT relaxation tells the two apart. There Dy is trivalent, with its 4f electrons held in the core, so their levels are left out of the gap.", "check_against_measurements": "This method missed its check: for six elements, differences between mean shifts were 0.32 V off, where 0.25 was allowed and predicting no change gives 0.44. That supports a large change's direction, and not its size. The other quantities are unchecked. Measured with Al alone, in other stacks: +40 mV for each 10¹⁴/cm² (Suarez-Segovia et al., IEEE Electron Device Letters), and +0.12 V for 0.56 nm of its oxide (Zheng et al., IEEE Transactions on Electron Devices, 2022). Measured with Dy alone, in other stacks: about −0.25 V from a 1 nm cap, of which an unknown share reached the interface (Van Elshocht et al., Journal of Vacuum Science and Technology B 27, 209, 2009).", "limits": "There is no silicon channel, gate metal or fixed charge, and the layer was put at the interface by hand. The potentials have no explicit long-range electrostatics. PET-MAD's energies favour large dipoles more than r²SCAN's do, so it probably exaggerates differences between layers. The slab's free faces can set its gap. The melt's height is fixed by an assumed volume for each oxide, which the added thickness mostly repeats.", "note": "This is one small glass. Its step scatters from glass to glass by 0.6 to 1.2 V, depending on the layer, so only the mean of many is a prediction. A state's shares are as our DFT code divides it among the atoms, and another division would give other shares.", "caution": "Some of these results are doubtful; see the notes after them.", "zero_of_the_shifts": "The blank only adds HfO₂ to HfO₂, which should shift nothing, yet its vacuum step lies 0.26 ± 0.05 V from that of the stack with no layer, for an unknown cause. So the zero of these shifts is unsure by about that much, and those from the blank were mostly more negative than the measured ones. This layer's mean shift is negative from the blank and positive from the stack with no layer, so the calculation doesn't show which way it moves a threshold.", "threshold_shift_of_all_cells_V": {"mean": -0.203, "standard_error": 0.077, "cells": 127, "mean_from_the_stack_with_no_layer": 0.067}, "r2SCAN": {"vacuum_step_hafnia_less_silica_eV": -1.432, "slab_gap_eV": 4.327, "highest_filled_state_shares": {"Si": 0.0, "O": 0.94, "Hf": 0.05, "Al": 0.01, "Dy": 0.01}, "lowest_empty_state_shares": {"Si": 0.0, "O": 0.41, "Hf": 0.59, "Al": 0.0, "Dy": 0.0}, "threshold_shift_V": -0.97, "largest_force_left_eV_per_angstrom": 0.073, "dopants": {"Al": {"effective_coordination_number": 4.41, "oxygen_bond_angstrom": 1.802, "share_of_its_oxygens_on_Si": 0.47, "share_of_its_oxygens_on_Hf": 0.4}, "Dy": {"effective_coordination_number": 5.34, "oxygen_bond_angstrom": 2.256, "share_of_its_oxygens_on_Si": 0.35, "share_of_its_oxygens_on_Hf": 0.59}}, "Si_O_Si_bridges": 39, "oxygens_on_one_Si": 18, "O_O_bonds": 0}, "structure_from_the_learned_potentials": {"cell_angstrom": [10.5, 10.5, 29.0], "elements": "Si O O O O O Si Si Si O O Si O O O O Si O Si O O Si Si O O O Si O O Si O O Si Si O Si O Si O O Si Si Si O O O O O Si O O O O O O O O O Si O O O Si O Si O Si O O O Si O Hf Hf Hf O O O O O O O O O O O O Hf Hf Hf O O Hf Hf Hf O Hf Hf O Hf Hf O O O O O Hf O O O Hf Hf O Hf O O O Hf O Hf O O O O O O O O Hf O O O O O O Hf Hf Hf O Hf O O O O Al Dy O Al O O O O Dy O Al O Dy O Al O Dy O O O", "tags": "11100010111010010101100000010100011110001100100101010010101101101001010122221122211221111112112221212121112211112111221221111222221221212221112211111111111111111111", "positions_angstrom": [[1.803, 7.689, 12.37], [9.187, 5.114, 9.922], [4.068, 10.266, 9.968], [1.648, 9.165, 5.737], [3.771, 7.743, 5.359], [7.476, 1.032, 6.0], [0.037, 2.901, 15.769], [8.667, 5.42, 8.413], [0.227, 6.299, 17.494], [0.1, 2.76, 17.473], [7.689, 3.09, 9.976], [5.131, 8.196, 6.146], [10.466, 0.935, 12.853], [7.151, 5.95, 8.293], [3.136, 3.356, 7.302], [5.829, 6.991, 12.037], [9.757, 3.975, 6.39], [2.759, 7.329, 13.652], [4.71, 3.02, 7.274], [9.372, 3.814, 15.126], [1.998, 4.522, 9.392], [0.182, 9.459, 6.353], [2.316, 7.725, 6.055], [6.136, 0.165, 8.022], [9.752, 8.157, 6.015], [8.655, 4.036, 7.579], [6.038, 0.501, 6.462], [4.088, 0.224, 12.666], [9.465, 2.635, 5.585], [2.646, 5.61, 10.459], [4.958, 1.707, 6.336], [1.26, 6.576, 5.636], [10.224, 6.617, 6.2], [3.166, 10.453, 11.358], [5.727, 3.14, 11.6], [6.165, 2.563, 10.118], [2.504, 8.983, 11.659], [5.891, 5.716, 7.304], [1.317, 1.88, 8.604], [0.708, 3.971, 7.108], [5.682, 10.253, 9.57], [8.936, 3.777, 10.83], [0.189, 0.71, 8.762], [9.818, 6.382, 7.772], [8.348, 7.932, 11.881], [0.458, 9.828, 7.929], [9.933, 0.17, 5.637], [6.268, 0.982, 10.457], [9.016, 1.282, 6.353], [10.284, 2.825, 10.96], [6.062, 6.858, 6.13], [10.374, 0.338, 10.276], [9.345, 1.273, 7.974], [4.539, 5.926, 8.196], [3.274, 7.068, 9.957], [2.402, 7.455, 7.665], [0.341, 8.194, 12.781], [9.585, 5.311, 5.462], [0.432, 1.371, 11.414], [3.842, 4.933, 11.262], [4.741, 8.423, 7.717], [6.416, 9.336, 12.907], [9.32, 7.87, 13.213], [5.104, 2.772, 8.818], [6.777, 8.295, 11.71], [5.697, 9.625, 5.639], [1.774, 3.389, 8.173], [1.585, 6.262, 11.552], [5.662, 4.224, 6.704], [9.25, 6.449, 13.932], [3.788, 7.325, 8.472], [6.379, 8.918, 10.228], [4.324, 4.547, 23.201], [7.824, 9.799, 23.22], [6.074, 1.882, 22.105], [7.824, 0.767, 21.827], [2.677, 7.498, 19.791], [4.33, 4.546, 13.898], [6.075, 8.505, 23.589], [4.325, 3.294, 21.616], [7.828, 8.549, 21.634], [6.802, 4.924, 14.102], [3.935, 10.176, 17.732], [6.072, 5.694, 23.634], [6.07, 0.448, 23.641], [7.876, 10.225, 16.45], [6.032, 2.0, 20.065], [2.55, 0.929, 18.36], [2.909, 6.321, 17.966], [5.539, 4.496, 15.626], [3.656, 5.036, 19.13], [4.324, 0.766, 21.819], [5.475, 5.015, 12.375], [9.326, 0.682, 17.45], [4.323, 9.801, 23.216], [0.823, 0.768, 21.82], [0.824, 4.548, 23.207], [7.702, 5.935, 18.708], [4.326, 8.546, 21.633], [7.787, 2.892, 19.56], [7.822, 4.547, 23.205], [1.004, 5.32, 18.62], [2.574, 0.451, 23.637], [7.7, 0.858, 13.985], [6.403, 7.144, 20.015], [2.497, 10.079, 19.841], [2.575, 7.137, 22.114], [9.57, 3.255, 23.58], [9.655, 2.038, 19.977], [1.463, 3.283, 15.172], [4.55, 3.387, 19.496], [0.596, 8.946, 19.482], [9.577, 8.507, 23.59], [7.647, 8.839, 19.598], [9.475, 7.507, 19.986], [4.175, 2.266, 17.913], [7.824, 6.022, 21.821], [9.573, 1.885, 22.109], [5.712, 2.571, 15.548], [9.575, 7.138, 22.115], [2.576, 5.696, 23.634], [6.006, 9.89, 19.326], [1.32, 6.095, 16.31], [9.279, 9.95, 19.127], [0.819, 0.075, 17.904], [2.575, 3.255, 23.572], [0.819, 3.295, 21.623], [9.575, 0.45, 23.641], [2.574, 1.884, 22.103], [7.823, 3.295, 21.62], [7.784, 1.901, 17.847], [9.574, 5.695, 23.635], [0.825, 6.02, 21.82], [9.206, 6.019, 17.309], [0.824, 8.546, 21.633], [0.443, 3.546, 19.434], [0.824, 9.802, 23.216], [6.074, 7.138, 22.113], [6.073, 3.253, 23.574], [4.205, 8.923, 19.397], [0.802, 7.779, 17.926], [6.419, 4.347, 19.14], [4.325, 6.02, 21.816], [2.574, 8.508, 23.587], [8.584, 4.837, 13.939], [2.332, 5.19, 14.666], [2.068, 1.167, 11.269], [7.182, 9.654, 14.824], [9.072, 4.503, 19.45], [6.191, 8.071, 15.256], [8.467, 4.202, 12.292], [4.516, 7.631, 17.766], [5.768, 1.514, 13.512], [5.447, 10.452, 15.072], [6.08, 7.426, 16.86], [2.349, 2.442, 19.791], [4.539, 8.793, 13.898], [8.939, 9.168, 14.191], [9.38, 0.483, 14.076], [10.065, 1.278, 15.537], [5.808, 0.867, 17.096], [3.816, 5.387, 16.3], [7.448, 7.874, 17.87], [6.506, 5.697, 16.963]]}, "structure_after_r2SCAN": {"cell_angstrom": [10.5, 10.5, 29.0], "elements": "Si O O O O O Si Si Si O O Si O O O O Si O Si O O Si Si O O O Si O O Si O O Si Si O Si O Si O O Si Si Si O O O O O Si O O O O O O O O O Si O O O Si O Si O Si O O O Si O Hf Hf Hf O O O O O O O O O O O O Hf Hf Hf O O Hf Hf Hf O Hf Hf O Hf Hf O O O O O Hf O O O Hf Hf O Hf O O O Hf O Hf O O O O O O O O Hf O O O O O O Hf Hf Hf O Hf O O O O Al Dy O Al O O O O Dy O Al O Dy O Al O Dy O O O", "tags": "11100010111010010101100000010100011110001100100101010010101101101001010122221122211221111112112221212121112211112111221221111222221221212221112211111111111111111111", "positions_angstrom": [[1.497, 7.811, 12.211], [9.123, 5.126, 9.936], [3.903, 10.386, 9.866], [1.648, 9.165, 5.737], [3.771, 7.743, 5.359], [7.476, 1.032, 6.0], [-0.325, 2.901, 15.531], [8.667, 5.42, 8.413], [-0.295, 6.298, 17.031], [-0.142, 2.703, 17.219], [7.638, 3.057, 9.974], [5.131, 8.196, 6.146], [10.186, 0.941, 12.778], [7.151, 5.95, 8.293], [3.136, 3.356, 7.302], [5.804, 6.718, 11.605], [9.757, 3.975, 6.39], [2.437, 7.312, 13.45], [4.71, 3.02, 7.274], [9.018, 3.906, 15.052], [1.947, 4.558, 9.357], [0.182, 9.459, 6.353], [2.316, 7.725, 6.055], [6.136, 0.165, 8.022], [9.752, 8.157, 6.015], [8.655, 4.036, 7.579], [6.038, 0.501, 6.462], [3.92, 0.398, 12.53], [9.465, 2.635, 5.585], [2.404, 5.723, 10.43], [4.958, 1.707, 6.336], [1.26, 6.576, 5.636], [10.224, 6.617, 6.2], [3.003, 10.587, 11.249], [5.524, 3.22, 11.459], [6.123, 2.541, 10.096], [2.335, 9.121, 11.64], [5.891, 5.716, 7.304], [1.317, 1.88, 8.604], [0.708, 3.971, 7.108], [5.545, 10.288, 9.526], [8.83, 3.798, 10.835], [0.189, 0.71, 8.762], [9.818, 6.382, 7.772], [8.118, 8.04, 11.695], [0.458, 9.828, 7.929], [9.933, 0.17, 5.637], [6.167, 0.969, 10.453], [9.016, 1.282, 6.353], [10.188, 2.874, 10.935], [6.062, 6.858, 6.13], [10.289, 0.341, 10.251], [9.345, 1.273, 7.974], [4.539, 5.926, 8.196], [3.288, 7.061, 9.967], [2.402, 7.455, 7.665], [0.06, 8.339, 12.681], [9.585, 5.311, 5.462], [0.258, 1.407, 11.392], [3.287, 5.034, 11.574], [4.741, 8.423, 7.717], [5.971, 9.077, 12.769], [9.026, 7.963, 13.056], [5.104, 2.772, 8.818], [6.512, 8.179, 11.536], [5.697, 9.625, 5.639], [1.774, 3.389, 8.173], [1.208, 6.535, 11.212], [5.662, 4.224, 6.704], [8.924, 6.54, 13.76], [3.788, 7.325, 8.472], [6.109, 8.881, 10.104], [3.719, 4.628, 22.836], [7.219, 9.88, 22.854], [5.469, 1.963, 21.739], [7.219, 0.848, 21.462], [2.033, 7.625, 19.413], [4.077, 4.161, 13.808], [5.47, 8.586, 23.223], [3.72, 3.375, 21.251], [7.222, 8.63, 21.268], [6.45, 4.986, 13.98], [3.359, 10.285, 17.411], [5.467, 5.775, 23.268], [5.466, 0.529, 23.275], [7.42, 10.257, 16.2], [5.452, 2.084, 19.679], [1.966, 1.055, 17.989], [2.343, 6.384, 17.581], [5.168, 4.522, 15.527], [3.036, 5.128, 18.812], [3.719, 0.847, 21.454], [5.158, 4.984, 12.284], [8.833, 0.691, 17.2], [3.718, 9.882, 22.851], [0.218, 0.849, 21.454], [0.219, 4.629, 22.841], [7.284, 6.085, 18.47], [3.721, 8.627, 21.267], [7.22, 3.005, 19.212], [7.217, 4.628, 22.839], [0.449, 5.349, 18.209], [1.969, 0.532, 23.272], [7.254, 0.841, 13.667], [5.767, 7.305, 19.669], [1.935, 10.187, 19.495], [1.97, 7.218, 21.748], [8.965, 3.336, 23.214], [9.095, 2.124, 19.626], [1.078, 3.219, 14.843], [3.989, 3.501, 19.147], [0.19, 8.984, 19.065], [8.972, 8.588, 23.224], [7.102, 8.965, 19.266], [8.74, 7.42, 19.598], [3.594, 2.39, 17.558], [7.219, 6.103, 21.456], [8.968, 1.966, 21.743], [5.542, 2.642, 15.574], [8.97, 7.219, 21.749], [1.971, 5.776, 23.269], [5.442, 10.002, 18.954], [0.829, 6.038, 15.877], [8.819, 9.973, 18.886], [0.323, 0.0, 17.532], [1.97, 3.336, 23.206], [0.214, 3.376, 21.257], [8.97, 0.531, 23.276], [1.969, 1.965, 21.737], [7.218, 3.376, 21.254], [7.322, 1.924, 17.582], [8.969, 5.776, 23.269], [0.22, 6.101, 21.455], [8.661, 6.09, 16.925], [0.219, 8.626, 21.267], [-0.073, 3.621, 19.121], [0.219, 9.883, 22.85], [5.47, 7.218, 21.747], [5.468, 3.334, 23.208], [3.648, 9.019, 19.058], [0.284, 7.768, 17.505], [5.866, 4.466, 18.832], [3.72, 6.101, 21.45], [1.969, 8.588, 23.221], [8.254, 4.94, 13.864], [2.047, 5.085, 14.312], [1.893, 1.28, 11.247], [6.72, 9.687, 14.574], [8.565, 4.561, 19.092], [5.642, 8.189, 15.069], [8.318, 4.176, 12.287], [3.936, 7.721, 17.456], [5.368, 1.792, 13.522], [5.034, 10.602, 14.897], [5.543, 7.524, 16.644], [1.813, 2.488, 19.496], [4.035, 8.998, 13.767], [8.55, 9.221, 14.022], [8.94, 0.514, 13.858], [9.578, 1.338, 15.312], [5.324, 0.909, 16.958], [3.373, 5.429, 16.007], [6.95, 7.997, 17.572], [6.013, 5.84, 16.754]]}, "notes_on_the_results": {"known_limit": "Where our DFT code holds a lanthanide's 4f shell in the core, it uses pslibrary's PAW files with an added f projector. That projector was set by agreement with VASP, so a repeat in VASP isn't wholly independent. "}, "run_times": ["melt and quench of 2 cells with the learned potential PET-MAD, 64 runs (164 atoms): 2,225 to 6,183 s each on 4 vCPUs (AMD EPYC, Intel Xeon).", "r²SCAN relaxation in our DFT code, 128 runs (164 atoms): 113 to 864 s each on 16 vCPUs (AMD EPYC, Intel Xeon).", "HSE06 single point in our DFT code, 4 runs (164 atoms): 510 to 821 s each on 16 vCPUs (AMD EPYC, Intel Xeon)."]}